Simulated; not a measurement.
{"film": "Ru", "face": "Ru(10-15)", "precursor": "Ru(cymene)(chd)", "co_reactants": ["H2O"], "abbreviations": {"cymene": "p-cymene, C10H14", "chd": "1,3-cyclohexadiene, C6H8", "C6H6": "benzene, C6H6"}, "about": "A calculated cycle of thermal atomic layer deposition (ALD), in growth on one face of the film itself, so it says nothing of nucleation on another material. Its values are calculated, and use a measurement only where they say so. The precursor and the process may never have been tried, and volatility wasn't calculated. * marks an adsorbed species, (g) a gas and (s) a solid. Formulas show which atoms are joined, and no multiple bonds.", "caveat": "In rev-vdW-DF2's tests of this slab with Cl, CO and an adatom, a finer k-mesh than the energies' moved an energy of adsorption by up to 0.01 eV (0.6%), a wider cell (where the site was the same) by 0.01 eV (0.6%), and more held layers by 0.13 eV (7.0%), where the percentages are of those energies' mean size.", "series": ["Thermal ALD on Ru(10-15) with H2O, in which the metal's precursor changes", "Thermal ALD on Ru(10-15) from Ru(cymene)(chd), in which the co-reactant changes", "Thermal ALD from Ru(cymene)(chd) and H2O, in which the film or its face changes"], "conditions": "Ru(cymene)(chd) at 10 Pa for 2 s, then H2O at 100 Pa for 10 s, each followed by 5 s in vacuum.", "method": {"slab": "The slab was cut from the crystal at rev-vdW-DF2's lattice (a = 2.711, c = 4.276 Å), and is 7.2 Å thick, with its lowest 50% of atoms held. It has narrow (0001) terraces, between steps of both close-packed sorts.", "dft": "Plane-wave PAW DFT in our DFT code. Each adsorbed fragment and each step was calculated alone on a slab about 11 to 14 Å wide. Learned potentials proposed poses and paths, and rev-vdW-DF2 gave the structures and the adsorbates' harmonic vibrations. r²SCAN+rVV10, optB88-vdW and RPBE are single points on those. optB88-vdW is close kin to rev-vdW-DF2, so their agreement shows little. RPBE has no dispersion, and can leave a molecule unbound on those structures, which acts as a false barrier to its landing, so its kinetics means little for bulky precursors.", "network": "The steps were listed by rule: the loss of each ligand, the scissions of small fragments, chosen transfers of H and of ligands, and the ways to volatile products. A step outside that list may be faster. A metal complex or silane that any of our cycles doses is taken only in the pose in which it lands, even where a step makes it on the face. Some have a form that is lower by 0.2 to about 2 eV, so such a step can be far too slow. A larger ligand breaks down only by the one or two routes that a rough search with the learned potential PET-MAD found easiest, and takes H in one order. That choice matters: for one Ru precursor, adding other cycles' carbon fragments cut the growth 7 to 600 times, and the precursor's own deposition thousands of times.", "rates": "Harmonic transition-state theory, on the adsorbates' own modes less a saddle's lowest, with those under 50 cm⁻¹ raised to that, and ideal gases with their full entropy. There's no tunnelling, and equivalent paths count once. Diffusion and a molecule's landing in its adsorbed state are assumed to have no barrier. An atom joins or leaves a solid, with no barrier, as a bare adatom. On a flat face a lone one usually lies well above the solid, so the last ligand may leave more easily at a real step or island. A metal atom can also do so with one of the face's O, as at a kink, and in a further run with one halogen. Either can give etching, which may or may not be real. Where DFT's layers of a compound film's own elements, or of Al or Zn, gather into islands, atoms also pass straight between those and the solids, which can speed etching as well as growth, though a step's values are a lone adatom's. Other atoms first have to leave theirs.", "simulation": "Our own mean-field rate equations, with 15 sites a nm² and nothing fitted to measurements, ran from the clean face for up to 100 cycles. Residues can go on building up for thousands, so even a growth that isn't marked as still changing may later fall, or stop. By-products never return, one with a metal, Si or B but no C or H leaves no faster than its vapour pressure in that functional allows (where it isn't also a reactant, and the calculated solids and 100 Pa of O2 can make it up; RPBE's is often many powers of ten above the others', and can give false etching), and the face keeps its structure. In a cycle, residues stay on top and block the face, and a solid that their chemical potentials favour is only noted. The precursor was also run by itself, on the steps that all its cycles on this face share, and once more with its metal's carbides, nitrides, oxides and phosphides free to grow and one atomic layer of the film within reach. Any carbon of its own can also become graphite, with no barrier, in a third such run, and in no other. In those three its own O, and its N except on a nitride, are crowded as its other fragments are. No other solid has a surface of its own, so the model can miss the growth of an oxide that ends a real window. The cycles ended sooner only where they repeated exactly, or were very slow to integrate. Any others are marked as still changing if their deposit varied by over 5% plus 0.005 atoms a nm² in the last 30, unless they swing. A swing's mean can depend on the time steps. Bare foreign adatoms that are under 1e-20 a site name no solid, unless the face also holds islands of them, or bare carbon chains.", "crowding": "A fragment's binding weakens as in DFT's layers of it, or of one with the same two or more atoms other than H, and steeply beyond the densest, which a small cell can make too sharp for a large ligand. Any other, and NH3, is raised by the layer's spreading pressure times its van der Waals footprint, and if it's volatile by at most its binding. Any attraction in DFT's layers is left out, unless single atoms gather into islands. A gas with a calculated vapour pressure counts as volatile above 1e-4 Pa, a sharp switch that can itself start or stop the growth. Only this cycle's own layers lend their curves, so another cycle on this face may crowd the same fragment differently. A molecule that may lie on top of the layer takes almost no room, so one that evaporates slowly can pile up past a layer. A metal complex's saddle is raised as its reactants are, and any other by the mean of its two sides. There are no hydrogen bonds between unlike species, so NH3 and H2O are hindered too much. In 5678 of our rev-vdW-DF2 calculations of a fragment or a saddle in a layer of another, made after this rule was chosen, the mean rise was 0.52 eV, and 0.80 eV by this rule, whose mean error was 0.50 eV (77% of the rises' mean size). 40% of those layers were of O, CO, Cl or F, and 75% on pure metals. A full layer can jam, since a step's products need their whole size in it, which can give a false lack of growth. Growth can be very sensitive to those sizes: making one residue 7% smaller cut one cycle's a hundredfold, and giving fragments that differ only in H their own sizes, in place of one, moved some onsets by over 200 K, in several functionals alike. The model also assumes that H crowds only H, that bare metal atoms crowd only each other, that a co-reactant's own O, N, halogen, Si, B, Al or Zn species crowd only each other (but for O beside a halide or oxide precursor), and that all the rest crowd each other. In DFT's layers those groups do crowd each other. The assumption stands in for a real layer's defects and for reactions on top of it, so the groups' amounts can add up to more than a real face holds. One further run has a single group. Where a layer was calculated in two cells, and its lone fragment binds more strongly in the wider one than in the narrower, that gain is left out, as is any smaller repulsion."}, "checks_against_measurements": ["This model missed our pass mark against published processes (70% of each outcome right, and temperatures within 50 K, better than guessing their median and 75% in order). So did an earlier version, whose cases guided its changes. It ran at its own doses, on flat faces, and is fitted to no case, but wasn't built blind to any. Growth counted, self-limited or not, at any temperature that the paper tried, unless one foreign solid stayed favoured. The figures are rev-vdW-DF2's. Its new cases are too few for a pass. Of 6 processes that grew the metal, it grew it in 3, but all of those are just old cases with one more dose. In 6 that grew an oxide or a nitride, it grew no metal, but nothing else either. For 7 precursors, its temperatures of decomposition were a mean 219 K from the published ones (42% of the absolute temperature; +162 K with its sign), or 120 K (23%; +40 K) if their carbon can become graphite, against 85 K for guessing their median. Many of the published ones are only upper bounds, and one is disputed. On the old cases, which are no test of the changes, it grew the metal in 19 of the 24 that did (RPBE in 4, and rev-vdW-DF2 in 2 if every adsorbate crowds every other), and wrongly in 3 of the 11 that didn't. It was off by 78 K (16%; +58 K) in 18 lowest reported temperatures of growth, against 47 K for guessing, and by 267 K (50%; +255 K) in 8 of decomposition, or 126 K (24%; +37 K) with graphite, against 86 K. Temperatures outside 50 to 650 °C count as those ends, and without graphite 9 of the 15 precursors didn't decompose below 650 °C. Most of the processes that grew the metal burn the ligands of Ru, Rh or Ir, and none confirms the model's growth from a chloride, or of a silicide or an aluminide.", "Against the tabulated enthalpies of 26 whole reactions of 12 precursors (halides, carbonyls and RuO₄), for each molecule of precursor, the mean absolute error was 1.57 eV (47% of the mean size) in rev-vdW-DF2, 1.59 (47%) in r²SCAN+rVV10, 1.94 (57%) in optB88-vdW and 1.76 (52%) in RPBE. Every one was too far uphill in every method, so the methods' spread doesn't show this error. VASP repeated three of them in all but RPBE, and was a further 0.05 to 0.36 eV uphill (2% to 13% of the error). In rev-vdW-DF2, 93 differences between them of over 0.3 eV (5.1 on average) were 15% off, and 95% had the right sign. So rev-vdW-DF2 missed our pass mark (0.5 eV and 15%). For 3 that burn two precursors' ligands, the mean absolute error was 5.53 eV (8.9% of the mean size) in rev-vdW-DF2, 4.46 (7.1%) in r²SCAN+rVV10, 5.67 (9.1%) in optB88-vdW and 4.88 (7.8%) in RPBE. So rev-vdW-DF2 missed our pass mark (the same).", "Against 15 barriers of small molecules on Ru, Rh, Ir and NiAl, derived from measurements (three are those of functionals that match molecular beams, one of them RPBE), the mean absolute error was 0.41 eV (46% of the mean size) in rev-vdW-DF2, 0.50 (55%) in r²SCAN+rVV10, 0.35 (39%) in optB88-vdW and 0.16 (18%) in RPBE. On average rev-vdW-DF2 put the 7 from the gas 0.56 eV (77%) too low, the 5 splittings on the surface 0.29 eV (31%) too low and the 3 recombinations 0.28 eV (22%) too high. In rev-vdW-DF2, 29 differences between them of over 0.2 eV (0.87 on average) were 58% off, and 86% had the right sign. So rev-vdW-DF2 missed our pass mark (0.2 eV and 25%, with differences under 50% off and 85% right in sign). RPBE met it. Trends between faces are barely tested. No measured case had a halogen, a precursor or a large ligand, or was on Mo or a silicide.", "Against 9 binding energies of H, O and small molecules on Ru, Rh and Ir, derived from measurements, the mean absolute error was 0.33 eV (29% of the mean size) in rev-vdW-DF2, 0.49 (43%) in r²SCAN+rVV10, 0.33 (29%) in optB88-vdW and 0.29 (25%) in RPBE. In rev-vdW-DF2, all of them were too strong. RPBE's error is mostly that of NH₃ and two alkanes, which it binds too weakly or not at all. In rev-vdW-DF2, 7 differences between them of over 0.2 eV (0.61 on average) were 25% off, and 100% had the right sign. So rev-vdW-DF2 missed our pass mark (0.2 eV and 25%, with differences under 50% off and 85% right in sign). Trends between faces are barely tested. No measured case had a halogen, a precursor or a large ligand, or was on Mo or a compound."], "this_network": {"fragments": 95, "steps": {"with a saddle": 123}, "layers": 12}, "how_steps_are_given": "All are for the bare face, and count from reactants that lie apart, so crowding changes them. A rate is the constant times each reactant's coverage, and a landing's is for one site at its dose's pressure. The bonds and the prefactor are rev-vdW-DF2's, and the prefactor goes with the electronic barrier at 300 °C. The lists of fastest steps rank only scissions, chosen transfers and desorption, and not additions or most other reverse steps, which may be faster.", "cycle": {"simulation": "rev-vdW-DF2's at 275 °C", "outcome": "self-limited growth", "its last cycle's balance for each Ru atom, to two figures, without traces but with side reactions, which an endless supply of gas can make huge": "Ru(cymene)(chd)(g) → Ru(s) + cyclo[C(C(CH2)(CH3))CHCHC(CH3)CHCH](g) + C6H6(g) + 2 H2(g)", "doubt": "For its gases to leave at 275 °C, the model's crowding has to weaken their binding: cyclo[C(C(CH2)(CH3))CHCHC(CH3)CHCH]'s by at least 1.7 eV. On a real face they may stay, or react in another way.", "route": "One closed route along that cycle's net flows, for one unit of Ru. Others run beside it, so its net reaction needn't be the balance. On balance this route takes up no H2O.", "net": {"reaction": "Ru(cymene)(chd)(g) → Ru(s) + cyclo[C(C(CH2)(CH3))CHCHC(CH3)CHCH](g) + C6H6(g) + 2 H2(g)", "electronic energy, and free energy at 200, 300 and 400 °C with each gas at 1 bar, in eV": {"rev-vdW-DF2": [0.44, -2.15, -2.6, -3.04], "r²SCAN+rVV10": [0.73, -1.86, -2.31, -2.75], "optB88-vdW": [0.3, -2.3, -2.74, -3.19], "RPBE": [-0.09, -2.68, -3.13, -3.58]}, "agreement": "The functionals agree on the sign at 300 °C, where they differ by up to 0.82 eV, or 30% of its mean size.", "by_other_methods": {"about": "Enthalpy at 298 K, partly from measurement. The gases and the solid's free atoms are in each method, in Gaussians, with rev-vdW-DF2's vibrations. It has no spin–orbit coupling, whose lowering of a heavy atom would put deposition further downhill. No rate or simulation uses it. Against the tabulated enthalpies of 12 reductions of gaseous halides and oxides by H₂, the mean absolute error was 0.46 eV (20% of the mean size) in ωB97M-V, 0.55 (23%) in ωB97M(2) and 0.35 (15%) in CCSD(T). So ωB97M-V missed our pass mark (0.5 eV and 15%). On the 26 reactions by which the slabs' methods were checked, the mean absolute error was 0.72 eV (21% of the mean size) in ωB97M-V, 0.85 (25%) in ωB97M(2) and 0.32 (9.4%) in CCSD(T). On the 3 that burn ligands, the mean absolute error was 1.68 eV (2.7% of the mean size) in ωB97M-V, 1.68 (2.7%) in ωB97M(2) and 0.32 (2.1%) in CCSD(T) (on the 1 that gave a value). No scored case had Rh or Ir.", "enthalpy_at_25_°C_eV": {"CCSD(T)": 0.56, "ωB97M-V": -0.01, "ωB97M(2)": 0.96}}}, "doses": [{"dose": "Ru(cymene)(chd)", "sum": "Ru(cymene)(chd)(g) → Ru(s) + cyclo[C(C(CH2)(CH3))CHCHC(CH3)CHCH](g) + C6H6(g) + 2 H2(g)", "steps": [{"step": "Ru(cymene)(chd)(g) → Ru(cymene)(chd)*", "rev-vdW-DF2": [-5.67, 0.0, 3.7, 3.6, 3.6], "r²SCAN+rVV10": [-6.4, 0.0, 3.7, 3.6, 3.6], "optB88-vdW": [-5.51, 0.0, 3.7, 3.6, 3.6], "RPBE": [-2.05, 0.0, 3.7, 3.6, 3.6]}, {"step": "Ru(cymene)(chd)* → Ru(cyclo[CH2CHCHCHCHCH])(cymene)* + H*", "rev-vdW-DF2": [-0.57, 0.08, 13.0, 13.0, 13.0], "r²SCAN+rVV10": [-0.65, 0.05, 13.0, 13.1, 13.1], "optB88-vdW": [-0.54, 0.15, 12.3, 12.4, 12.4], "RPBE": [-0.55, 0.2, 11.8, 11.9, 12.1], "bonds_at_the_saddle": "C–H 1.37 Å", "log10_prefactor": 13.7}, {"step": "Ru(cyclo[CH2CHCHCHCHCH])(cymene)* → Ru(cymene)* + cyclo[CH2CHCHCHCHCH]*", "rev-vdW-DF2": [-0.61, 0.38, 8.8, 9.5, 10.1], "r²SCAN+rVV10": [-0.73, 0.43, 8.2, 9.0, 9.7], "optB88-vdW": [-0.62, 0.3, 9.6, 10.2, 10.6], "RPBE": [-0.77, 0.23, 10.4, 10.8, 11.2], "bonds_at_the_saddle": "Ru–C 3.14 Å", "log10_prefactor": 12.9}, {"step": "Ru(cymene)* → Ru(cyclo[C(CH(CH2)(CH3))CHCHC(CH3)CHCH])* + H*", "rev-vdW-DF2": [-0.36, 0.41, 9.9, 10.4, 10.9], "r²SCAN+rVV10": [-0.4, 0.46, 9.4, 10.0, 10.5], "optB88-vdW": [-0.36, 0.45, 9.5, 10.1, 10.6], "RPBE": [-0.36, 0.31, 11.0, 11.3, 11.6], "bonds_at_the_saddle": "C–H 1.49 Å", "log10_prefactor": 14.0}, {"step": "Ru(cyclo[C(CH(CH2)(CH3))CHCHC(CH3)CHCH])* → Ru* + cyclo[C(CH(CH2)(CH3))CHCHC(CH3)CHCH]*", "rev-vdW-DF2": [0.18, 4.2, 5.9, 7.0], "r²SCAN+rVV10": [0.2, 1.01, 3.5, 5.2, 6.5], "optB88-vdW": [0.18, 1.02, 3.3, 5.1, 6.3], "RPBE": [0.03, 2.0, 4.0, 5.4], "bonds_at_the_saddle": "Ru–C 3.01 Å", "log10_prefactor": 14.1}, {"step": "cyclo[C(CH(CH2)(CH3))CHCHC(CH3)CHCH]* → cyclo[C(C(CH2)(CH3))CHCHC(CH3)CHCH]* + H*", "rev-vdW-DF2": [-0.66, 0.33, 10.4, 10.8, 11.1], "r²SCAN+rVV10": [-0.75, 0.36, 10.0, 10.5, 10.8], "optB88-vdW": [-0.61, 0.44, 9.2, 9.8, 10.3], "RPBE": [-0.44, 0.65, 7.0, 8.0, 8.7], "bonds_at_the_saddle": "C–H 1.47 Å", "log10_prefactor": 13.7}, {"step": "cyclo[C(C(CH2)(CH3))CHCHC(CH3)CHCH]* → cyclo[C(C(CH2)(CH3))CHCHC(CH3)CHCH](g)", "rev-vdW-DF2": [4.01, 4.01, -22.7, -15.3, -10.1], "r²SCAN+rVV10": [4.55, 4.55, -28.5, -20.1, -14.2], "optB88-vdW": [3.84, 3.84, -20.9, -13.8, -8.8], "RPBE": [1.7, 1.7, 1.9, 5.0, 7.2], "log10_prefactor": 20.0}, {"step": "cyclo[CH2CHCHCHCHCH]* → C6H6* + H*", "rev-vdW-DF2": [-0.55, 0.32, 10.6, 10.9, 11.2], "r²SCAN+rVV10": [-0.59, 0.34, 10.3, 10.7, 11.0], "optB88-vdW": [-0.48, 0.42, 9.5, 10.0, 10.5], "RPBE": [-0.33, 0.55, 8.1, 8.9, 9.5], "bonds_at_the_saddle": "C–H 1.42 Å", "log10_prefactor": 13.7}, {"step": "C6H6* → C6H6(g)", "rev-vdW-DF2": [2.53, 2.53, -10.4, -5.7, -2.5], "r²SCAN+rVV10": [2.88, 2.88, -14.1, -8.8, -5.1], "optB88-vdW": [2.37, 2.37, -8.6, -4.2, -1.2], "RPBE": [0.93, 0.93, 6.7, 8.4, 9.5], "log10_prefactor": 16.6}, {"step": "2 H* → H2*, with no saddle by assumption", "times": "2", "note": "Many starts of H2* fell apart as they relaxed on the learned potential PET-MAD, so the simulation lets it split and rejoin with no saddle, beside any path that has one. DFT didn't test that.", "reaction_energy_eV": {"rev-vdW-DF2": 0.68, "r²SCAN+rVV10": 0.75, "optB88-vdW": 0.67, "RPBE": 0.64}}, {"step": "H2* → H2(g)", "times": "2", "rev-vdW-DF2": [0.61, 0.61, 7.9, 9.0, 9.7], "r²SCAN+rVV10": [0.76, 0.76, 6.3, 7.6, 8.5], "optB88-vdW": [0.55, 0.55, 8.5, 9.5, 10.1], "RPBE": [0.41, 0.41, 10.0, 10.7, 11.1], "log10_prefactor": 14.3}, {"step": "Ru* → Ru(s)", "reaction_energy_eV": {"rev-vdW-DF2": -0.42, "r²SCAN+rVV10": -0.42, "optB88-vdW": -0.39, "RPBE": -0.36}}]}]}, "competing_reactions": {"fastest_steps_of_each_reactant_and_ligand": {"Ru(cymene)(chd)*": [{"step": "Ru(cymene)(chd)* → Ru(cyclo[CH2CHCHCHCHCH])(cymene)* + H*", "values": "as above"}, {"step": "Ru(cymene)(chd)* → Ru(cymene)* + chd*", "rev-vdW-DF2": [-0.77, 0.48, 8.1, 9.1, 9.8], "r²SCAN+rVV10": [-0.89, 0.54, 7.6, 8.6, 9.4], "optB88-vdW": [-0.81, 0.39, 9.1, 9.9, 10.5], "RPBE": [-1.01, 0.23, 10.9, 11.4, 11.7], "bonds_at_the_saddle": "Ru–C 3.18 Å", "log10_prefactor": 13.4}, {"step": "Ru(cymene)(chd)* → Ru(cyclo[C(CH(CH2)(CH3))CHCHC(CH3)CHCH])(chd)* + H*", "rev-vdW-DF2": [0.08, 0.7, 6.4, 7.4, 8.2], "r²SCAN+rVV10": [-0.01, 0.65, 6.8, 7.8, 8.5], "optB88-vdW": [0.16, 0.8, 5.3, 6.5, 7.4], "RPBE": [0.28, 1.01, 3.0, 4.6, 5.8], "bonds_at_the_saddle": "C–H 1.56 Å", "log10_prefactor": 13.5}, {"step": "Ru(cymene)(chd)* → Ru(cymene)(chd)(g)", "rev-vdW-DF2": [5.67, 5.67, -42.0, -31.3, -23.8], "r²SCAN+rVV10": [6.4, 6.4, -49.8, -37.7, -29.3], "optB88-vdW": [5.51, 5.51, -40.3, -29.9, -22.6], "RPBE": [2.05, 2.05, -3.5, 0.5, 3.3], "log10_prefactor": 18.5}], "H2O*": [{"step": "H2O* → OH* + H*", "rev-vdW-DF2": [-0.83, 0.5, 8.8, 9.4, 9.8], "r²SCAN+rVV10": [-0.91, 0.54, 8.4, 9.0, 9.5], "optB88-vdW": [-0.84, 0.55, 8.3, 9.0, 9.5], "RPBE": [-0.77, 0.69, 6.8, 7.7, 8.4], "bonds_at_the_saddle": "O–H 1.33 Å", "log10_prefactor": 13.8}, {"step": "H2O* + O* → 2 OH*", "rev-vdW-DF2": [-0.44, 0.48, 7.6, 8.2, 8.7], "r²SCAN+rVV10": [-0.48, 0.53, 7.1, 7.8, 8.4], "optB88-vdW": [-0.46, 0.45, 7.9, 8.5, 8.9], "RPBE": [-0.44, 0.71, 5.1, 6.2, 7.0], "bonds_at_the_saddle": "O–H 1.22 Å, H–O 1.23 Å", "log10_prefactor": 12.5}, {"step": "H2O* → H2O(g)", "rev-vdW-DF2": [0.84, 0.84, 6.6, 8.0, 9.0], "r²SCAN+rVV10": [1.0, 1.0, 4.9, 6.6, 7.8], "optB88-vdW": [0.83, 0.83, 6.7, 8.1, 9.0], "RPBE": [0.41, 0.41, 11.2, 11.8, 12.2], "log10_prefactor": 15.4}], "cymene*": [{"step": "cymene* → cyclo[C(CH(CH2)(CH3))CHCHC(CH3)CHCH]* + H*", "rev-vdW-DF2": [-0.39, 0.42, 9.8, 10.4, 10.8], "r²SCAN+rVV10": [-0.42, 0.48, 9.2, 9.9, 10.4], "optB88-vdW": [-0.37, 0.47, 9.3, 10.0, 10.4], "RPBE": [-0.42, 0.49, 9.1, 9.8, 10.3], "bonds_at_the_saddle": "C–H 1.52 Å", "log10_prefactor": 14.1}, {"step": "cymene* → cymene(g)", "rev-vdW-DF2": [2.9, 2.9, -11.4, -6.0, -2.2], "r²SCAN+rVV10": [3.42, 3.42, -16.9, -10.5, -6.1], "optB88-vdW": [2.76, 2.76, -9.9, -4.7, -1.2], "RPBE": [0.64, 0.64, 12.7, 13.1, 13.1], "log10_prefactor": 19.5}], "chd*": [{"step": "chd* → cyclo[CH2CHCHCHCHCH]* + H*", "rev-vdW-DF2": [-0.41, 0.24, 11.3, 11.6, 11.7], "r²SCAN+rVV10": [-0.49, 0.23, 11.4, 11.6, 11.8], "optB88-vdW": [-0.36, 0.32, 10.4, 10.8, 11.1], "RPBE": [-0.31, 0.35, 10.1, 10.6, 10.9], "bonds_at_the_saddle": "C–H 1.44 Å", "log10_prefactor": 13.6}, {"step": "chd* → chd(g)", "rev-vdW-DF2": [3.05, 3.05, -14.5, -8.9, -5.0], "r²SCAN+rVV10": [3.44, 3.44, -18.6, -12.3, -7.9], "optB88-vdW": [2.97, 2.97, -13.6, -8.1, -4.4], "RPBE": [1.6, 1.6, 0.9, 3.8, 5.8], "log10_prefactor": 17.9}]}, "the_precursor_alone": {"about": "One dose and purge of the precursor on the clean face at 400 °C, in rev-vdW-DF2's simulation.", "gases_given_off_less_taken_up_per_nm2": {"H2(g)": 12, "Ru(cymene)(chd)(g)": -1.9, "C6H6(g)": 0.82, "cyclo[C(C(CH2)(CH3))CHCHC(CH3)CHCH](g)": 0.54}, "left_on_each_nm2": {"CCHCHCC*": 1.8, "CC(C)CHCHCC*": 0.95, "cyclo[C(C(C)(CH2))CCC(CH2)CHCH]*": 0.26, "cyclo[C(C)CCC(CC)CHCH]*": 0.17, "CHCHC*": 0.17}, "doubt": "For its gases to leave at 400 °C, the model's crowding has to weaken their binding: cyclo[C(C(CH2)(CH3))CHCHC(CH3)CHCH]'s by at least 1.2 eV. On a real face they may stay, or react in another way.", "one_of_its_routes": "Ru(cymene)(chd)(g) → Ru(s) + cyclo[C(C(CH2)(CH3))CHCHC(CH3)CHCH](g) + C6H6(g) + 2 H2(g)", "steps": [{"step": "Ru(cymene)(chd)(g) → Ru(cymene)(chd)*", "values": "as above"}, {"step": "Ru(cymene)(chd)* → Ru(cyclo[CH2CHCHCHCHCH])(cymene)* + H*", "values": "as above"}, {"step": "Ru(cyclo[CH2CHCHCHCHCH])(cymene)* → Ru(cymene)* + cyclo[CH2CHCHCHCHCH]*", "values": "as above"}, {"step": "Ru(cymene)* → Ru(cyclo[C(CH(CH2)(CH3))CHCHC(CH3)CHCH])* + H*", "values": "as above"}, {"step": "Ru(cyclo[C(CH(CH2)(CH3))CHCHC(CH3)CHCH])* → Ru* + cyclo[C(CH(CH2)(CH3))CHCHC(CH3)CHCH]*", "values": "as above"}, {"step": "cyclo[C(CH(CH2)(CH3))CHCHC(CH3)CHCH]* → cyclo[C(C(CH2)(CH3))CHCHC(CH3)CHCH]* + H*", "values": "as above"}, {"step": "cyclo[C(C(CH2)(CH3))CHCHC(CH3)CHCH]* → cyclo[C(C(CH2)(CH3))CHCHC(CH3)CHCH](g)", "values": "as above"}, {"step": "cyclo[CH2CHCHCHCHCH]* → C6H6* + H*", "values": "as above"}, {"step": "C6H6* → C6H6(g)", "values": "as above"}, {"step": "2 H* → H2*, with no saddle by assumption", "times": "2", "values": "as above"}, {"step": "H2* → H2(g)", "times": "2", "values": "as above"}, {"step": "Ru* → Ru(s)", "values": "as above"}]}, "by_thermodynamics": {"about": "Each reactant's most favourable overall reaction by itself or with the film, whatever its rate, among the calculated solids and this network's gases, by rev-vdW-DF2's free energy at 300 °C.", "Ru(cymene)(chd)": {"reaction": "Ru(cymene)(chd)(g) → Ru(s) + 21/2 C(s) + 11/2 CH4(g)", "electronic energy, and free energy at 200, 300 and 400 °C with each gas at 1 bar, in eV": {"rev-vdW-DF2": [-5.54, -8.63, -9.2, -9.75], "r²SCAN+rVV10": [-5.69, -8.79, -9.35, -9.9], "optB88-vdW": [-5.72, -8.81, -9.38, -9.93], "RPBE": [-4.89, -7.99, -8.55, -9.1]}, "agreement": "The functionals agree on the sign at 300 °C, where they differ by up to 0.83 eV, or 9% of its mean size."}, "H2O": "none"}, "decomposition_in_the_gas": {"method": "Single points in Gaussian bases in our DFT code, on PBE0-D3(BJ) structures, for the single steps that a search with the learned potential OrbMol-v2 found likeliest. Saddles have transition-state theory's rates, and bonds that break without one a ceiling, from rejoining at every collision. The rates are for 10 Pa of the vapour in 100 Pa of N2, and are forward ones alone, so less is lost where the products rejoin. Surfaces, chains and routes of several steps aren't counted, and can be far faster. Against 5 measured rates of silanes' and aluminium alkyls' eliminations at high pressure, the rates were off by a mean factor of 18.1 in ωB97M-V, 19.8 in PBE0-D3(BJ) and 86.0 in r²SCAN-D4. As free-energy barriers, in ωB97M-V, 8 differences between them of over 0.2 eV (0.68 on average) were 29% off, and 100% had the right sign. So ωB97M-V missed our pass mark (tenfold, with differences under 50% off and 85% right in sign). No transition metal's rate was checked, nor the slowing at low pressure. These rates aren't in the simulation.", "Ru(cymene)(chd)": {"fastest_at_400_°C": "Ru(cymene)(chd) → Ru(chd) + cymene", "doubts": ["A cyclic diene can pass its hydrogens to the metal and on to another ligand, or lose them as H2, in several steps, which the total lacks.", "Some of these results are doubtful; see the notes after them."], "log10 of a ceiling on the calculated channels' forward rate per second at 200, 300 and 400 °C": {"ωB97M-V": [-13.9, -7.8, -3.6], "PBE0-D3(BJ)": [-13.5, -7.5, -3.4], "r²SCAN-D4": [-11.9, -6.4, -2.5], "ωB97M(2)": [-17.7, -11.2, -6.6]}, "notes_on_the_results": {"doubts": ["ωB97M-V's energy of Ru(cymene)(chd) → Ru(chd) + cymene is 34 kJ/mol below CCSD(T)'s 356 (both electronic), so the main value is unsure.", "The energy of Ru(cymene)(chd) → Ru(chd) + cymene by ωB97M(2) lies 53 kJ/mol outside the other functionals' 318 to 325 (all electronic). Either side may be wrong."]}}, "H2O": {"fastest_at_400_°C": "H2O → OH + H", "log10 of a ceiling on the calculated channels' forward rate per second at 200, 300 and 400 °C": {"ωB97M-V": [-45.4, -36.0, -29.4], "PBE0-D3(BJ)": [-44.1, -35.0, -28.5], "r²SCAN-D4": [-44.1, -34.9, -28.5], "ωB97M(2)": [-45.7, -36.3, -29.6], "CCSD(T)": [-45.7, -36.3, -29.6]}}}}, "simulated_growth": {"about": "Simulated every 25 °C. Growth is the metal's atoms a nm² in the last cycle, and counts from 0.15. That deposit may then still be changing, by tenfold or more. What one reactant deposits otherwise is named at about that share, and etching is a net loss of the metal. Such rates assume an endless supply of gas. Self-limited growth needn't be saturated, since the cycle may clear the residues that stop a reactant by itself. A window is where growth is self-limited, the metal's share of the deposit is within 9 at.% of the film's, the precursor doesn't go on depositing with its residues, and no foreign solid is named. One is named only if it's favoured at the end of every dose (in unlimited growth, of the precursor's), among the elements and the incomplete set of compounds, nearly all binary, that were calculated. The face also has to hold over one atom a nm² of each of its foreign elements, even if only in whole ligands, so a solid may be favoured within a window too. Of several, the one that gains most for each of its atoms is named, though another may be more stable. Wherever growth passed those tests as self-limited, up to five cycles were also run with the precursor's dose 100 times as long, and likewise with that of any co-reactant with Al or Zn. The precursor's part of a deposit is its metal, and that co-reactant's is all the rest. Unless that part was then under 4.5 atoms a nm², or under 7.5 times the usual growth, whole runs followed with the dose 10 and 100 times as long, and one that swings gives its mean. A rise from one length to the next is steep if each usual dose's length adds over 0.15 atoms a nm², and over a quarter of the usual growth. Growth doesn't count as self-limited where that part passes 45 atoms a nm² (80 for the precursor on a metal, with a co-reactant of Si or B, or with one of Al or Zn where the precursor alone deposits under 0.15) with or after a steep rise, even if it then levels off. Where the hundredfold dose gave under 45, but over 13.5 and over 22.5 times the usual growth, a dose 1,000 times as long was run too, which counts only if its own rise is steep. All those runs start from the clean face, which a longer dose can poison sooner, so a rise can be missed. The amounts are given up to 400 °C, and not for the further runs. All four functionals put every checked deposition from a halide, a carbonyl or RuO4 too far uphill, by about half of its enthalpy's mean size, so a lack of growth, or etching, may be false even where they agree.", "doubt": "In the model all sites are alike, and each fragment and top has the best place that was found, so on this face every site can act as the step's edge, and the terraces have no paths of their own. As the precursor lands, a ligand already lets go of much of its hold on the metal, so its binding includes that, and its first barriers aren't those of the whole molecule. Whether a search finds such a form is partly chance, and can make similar precursors' binding differ by over 2 eV. The precursor's carbon has no sink in the model's main runs, so any that stays shuts the face, and limits the growth by assumption. A lack of deposition by the precursor alone, or a window's upper end, is therefore no sign that it's stable. In the other limit, if its carbon can also become graphite with no barrier, which may be too easy, the precursor alone first goes on depositing at 225 °C in rev-vdW-DF2. Only bare C atoms and chains become graphite, so any other fragments can jam the face, and delay that by over 100 K. A functional was run so long at one temperature at most, so growth may start late at others too. Whether rev-vdW-DF2 has a window rests on which adsorbates are assumed to crowd each other.", "rev-vdW-DF2": {"°C": [100, 150, 250, 300, 350, 400], "Ru in a cycle": [0, 1.7, 9.9, 1.2, 4.6, 3.9, 690], "Ru from the precursor alone, with no sink for its carbon": [0.013, 0, 0, 0, 0, 0, 0], "Ru from the precursor alone, if its residues can form solids, and its carbon graphite, with no barrier": [0.015, 0, 0, 6.3, 9.8, 0.59, 5.2], "atoms a nm² in a cycle with longer doses of Ru(cymene)(chd)": {"275 °C, where a longer dose's amounts are still changing": {"times as long": [1, 10, 100], "Ru": [4.8, 13, 51]}, "300 °C, where a longer dose's amounts are still changing": {"times as long": [1, 10, 100], "Ru": [4.6, 10, 10]}, "325 °C, where a longer dose's amounts are still changing": {"times as long": [1, 10, 100], "Ru": [2.5, 2.7, 3.7]}, "350 °C": {"times as long": [1, 10, 100], "Ru": [3.9, 920, 1900]}}, "earlier_cycles_that_did_grow_where_the_last_doesn't,_if_ten_or_more": {"100 °C": 17}, "C left in broken ligands by its first dose": [16, 18, 21, 20, 20, 21, 20], "at_125_°C_where_the_cycles_give_no_growth": {"left_on_each_nm2": {"O*": 12, "CHCHC*": 2.9, "cyclo[C(C(C)(CH2))CCC(CH2)CHCH]*": 0.49, "CC(C)CHCHCC*": 0.39}}}, "r²SCAN+rVV10": {"°C": [100, 150, 250, 300, 350, 400], "Ru in a cycle": [0, 0, 0, 0.18, 0.49, 1.9, 42], "Ru from the precursor alone, with no sink for its carbon": [0.021, 0.026, 0, 0, 0, 0, 0], "Ru from the precursor alone, if its residues can form solids, and its carbon graphite, with no barrier": [0.021, 0, 0, 0.082, 1.8, 3.3, 5.5], "atoms a nm² in a cycle with longer doses of Ru(cymene)(chd)": {"300 °C": {"times as long": [1, 10, 100], "Ru": [0.49, 1.4, 8.9]}, "325 °C": {"times as long": [1, 10, 100], "Ru": [1.4, 4.2, 22]}, "350 °C, where a longer dose's amounts are still changing": {"times as long": [1, 10, 100], "Ru": [1.9, 6.0, 23]}, "375 °C": {"times as long": [1, 10, 100], "Ru": [6.7, 180, 720]}}, "still_changing_in_the_last_cycle": "225 and 350 °C", "earlier_cycles_that_did_grow_where_the_last_doesn't,_if_ten_or_more": {"275 °C": 48}, "C left in broken ligands by its first dose": [16, 17, 21, 21, 20, 20, 20], "at_200_°C_where_the_cycles_give_no_growth": {"left_on_each_nm2": {"O*": 12, "CHCHC*": 1.6, "cyclo[C(C)CCC(CC)CHCH]*": 0.55, "cyclo[C(C(C)(CH2))CCC(CH2)CHCH]*": 0.52}, "Ru in a cycle, as the mean of the last 20 of 200 more": 0.39}}, "optB88-vdW": {"°C": [100, 150, 250, 300, 350, 400], "Ru in a cycle": [0, 0, 23, 620, 28000, 7200, 6300], "Ru from the precursor alone, with no sink for its carbon": [0.022, 0, 34, 8.8, 0, 0, 0], "Ru from the precursor alone, if its residues can form solids, and its carbon graphite, with no barrier": [0.025, 0, 18, 150, 11000], "still_changing_in_the_last_cycle": "175 °C", "C left in broken ligands by its first dose": [16, 16, 16, 17, 19, 20, 20], "at_150_°C_where_the_cycles_give_no_growth": {"left_on_each_nm2": {"O*": 12, "CHCHC*": 1.1, "CC(C)CHCHCC*": 1.0, "CHCC*": 0.83}, "Ru in a cycle, as the mean of the last 20 of 200 more": 1.9}}, "RPBE": {"°C": [100, 150, 250, 300, 350, 400], "Ru in a cycle": [0.029, 1.4, 43, 920, 13000, 100000, 17000], "Ru from the precursor alone, with no sink for its carbon": [0.094, 1.9, 45, 580, 500, 32, 10], "Ru from the precursor alone, if its residues can form solids, and its carbon graphite, with no barrier": [0.088, 6.3, 180, 3800, 31000, 93000, 74000], "earlier_cycles_that_did_grow_where_the_last_doesn't,_if_ten_or_more": {"75 °C": 12}, "C left in broken ligands by its first dose": [14, 8.3, 7.2, 6.5, 6.2, 8.5, 12], "at_100_°C_where_the_cycles_give_no_growth": {"left_on_each_nm2": {"O*": 3.1, "CC(C)CHCHCC*": 1.7, "CHCC*": 1.4, "C2*": 0.26}, "most_limiting_step": "Ru(cyclo[C(CH(CH2)(CH3))CHCHC(CH3)CHCH])* → Ru* + cyclo[C(CH(CH2)(CH3))CHCHC(CH3)CHCH]*, in the dose and purge of Ru(cymene)(chd). Made ten times faster both ways, it raises the growth a few cycles later from 0.029 to 0.076, the most of 8 tried that pile up no residue. It makes a bare adatom, which real growth may not need."}}, "rev-vdW-DF2, if every adsorbate crowds every other": {"50 to 75 °C": "no growth of Ru, with solid C favoured", "100 to 175 °C": "no growth of Ru", "200 °C": "no growth of Ru, with solid RuO2 favoured", "225 to 275 °C": "no growth of Ru", "300 to 425 °C": "no growth of Ru, with solid C favoured", "450 to 500 °C": "no growth of Ru, with solid RuO2 favoured", "525 to 650 °C": "no growth of Ru"}}, "one_simulated_cycle": {"about": "Cycle 100 of rev-vdW-DF2's simulation at 275 °C, on each nm². Only the largest amounts are given.", "doses": [{"dose": "Ru(cymene)(chd)", "gases_given_off_less_taken_up": {"H2(g)": 7.6, "Ru(cymene)(chd)(g)": -4.8, "C6H6(g)": 4.8, "cyclo[C(C(CH2)(CH3))CHCHC(CH3)CHCH](g)": 4.8, "H2O(g)": 1.9}, "left_after_its_purge": {"O*": 10, "CC(C)CHCHCC*": 2.5, "cyclo[C(C)CCC(CC)CHCH]*": 0.25}}, {"dose": "H2O", "gases_given_off_less_taken_up": {"H2(g)": 1.9, "H2O(g)": -1.9}, "left_after_its_purge": {"O*": 12, "CC(C)CHCHCC*": 2.5, "cyclo[C(C)CCC(CC)CHCH]*": 0.25}}]}, "simulated_window_up_to_400_°C": {"rev-vdW-DF2": "150 and 200 to 325 °C", "r²SCAN+rVV10": "225 to 250 and 300 to 350 °C", "optB88-vdW": "none", "RPBE": "none", "agreement": "The functionals disagree on whether there is one.", "rev-vdW-DF2, if every adsorbate crowds every other": "none", "what the precursor's own deposition leaves of each window if its carbon can also become graphite with no barrier": {"rev-vdW-DF2": "150 and 200 °C", "r²SCAN+rVV10": "225 to 250 °C"}, "caveat": "Within rev-vdW-DF2's window, a long dose of the precursor by itself favours solid C. It might go on decomposing on that solid, which the model can't show, so a real window may end far lower.", "solids_within_a_cycle": "At 275 °C rev-vdW-DF2 favours solid RuO2 after H2O, by 0.12 eV an atom. The model keeps such atoms on top, for another dose to remove, so a real film may be less pure, or that solid."}}